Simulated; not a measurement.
{"formula": "Bi2TiO5", "space_group": "Pnma", "property": "Seebeck coefficient against doping and temperature", "of": {"carriers": "holes"}, "method": {"name": "Boltzmann equation at a constant relaxation time, on r²SCAN's bands with spin–orbit coupling", "program": "The DFT code and BoltzTraP2 26.3.1", "known_error": "In our only tests with gaps over 1 eV in r²SCAN, on three oxides and TiCoSb, whose gaps reach 2.2 eV, it fell short of all 14 measured coefficients, typically by a third. Our checks add no k-points between the lines that a note describes, so a value can occasionally be off by several times what they show, above all where many bands cross near an edge, as in a supercell."}, "notes": ["Each mass is that of one parabolic band with as many holes and the same conductivity or Seebeck coefficient.", "While one sign of carrier conducts, the coefficient depends on how the relaxation time changes with energy, and not on its length. The second set of values has scattering in proportion to the density of states, which in doped crystals missed measurements by more, nearly always falling short, and sometimes had the wrong sign.", "Doping only moves the Fermi level in the static crystal's bands, which is crude at 10²¹ per cm³. Phonon drag and polarons are left out, and whether the crystal can be so doped or so heated isn't calculated.", "The remaining notes are on the crystal's structure and ground state.", "With spin–orbit coupling a gap in r²SCAN is usually too narrow, so it needn't be nearer the real one than the gap without."], "caution": "Some of these results are doubtful; see the notes after them.", "values": {"net_doping_per_cm3": [1e+18, 1e+19, 1e+20, 1e+21], "seebeck_coefficient_microvolt_per_K": {"300 K": [660, 462, 264, 91], "600 K": [735, 537, 340, 152], "900 K": [782, 584, 386, 194]}, "seebeck_coefficient_with_scattering_by_density_of_states_microvolt_per_K": {"300 K": [639, 441, 243, 64], "600 K": [703, 505, 307, 117], "900 K": [743, 545, 347, 153]}, "seebeck_coefficient_by_axis_microvolt_per_K": {"a": {"300 K": [624, 425, 225, 13], "600 K": [669, 471, 272, 73], "900 K": [715, 517, 319, 131]}, "b": {"300 K": [668, 470, 273, 99], "600 K": [743, 544, 346, 156], "900 K": [785, 586, 388, 194]}, "c": {"300 K": [705, 508, 324, 198], "600 K": [925, 726, 528, 327], "900 K": [945, 746, 546, 336]}}, "conductivity_over_relaxation_time_1e18_per_ohm_m_s": {"300 K": [0.015, 0.15, 1.5, 13], "600 K": [0.013, 0.13, 1.3, 12], "900 K": [0.011, 0.11, 1.1, 11]}, "conductivity_over_relaxation_time_by_axis_1e18_per_ohm_m_s": {"a": {"300 K": [0.0084, 0.084, 0.8, 4.1], "600 K": [0.0048, 0.048, 0.46, 2.9], "900 K": [0.0031, 0.031, 0.3, 2.2]}, "b": {"300 K": [0.036, 0.36, 3.6, 35], "600 K": [0.034, 0.34, 3.4, 33], "900 K": [0.031, 0.31, 3.0, 29]}, "c": {"300 K": [0.00016, 0.0016, 0.015, 0.23], "600 K": [0.00039, 0.004, 0.041, 0.6], "900 K": [0.00081, 0.0081, 0.083, 1.0]}}, "fermi_level_below_the_valence_band_top_eV": {"300 K": [-0.14, -0.08, -0.02, 0.08], "600 K": [-0.33, -0.21, -0.09, 0.06], "900 K": [-0.54, -0.36, -0.18, 0.02]}, "conductivity_mass_in_electron_masses": {"300 K": [1.9, 1.9, 1.9, 2.1], "600 K": [2.1, 2.2, 2.2, 2.3], "900 K": [2.5, 2.5, 2.5, 2.6]}, "seebeck_mass_in_electron_masses": {"300 K": [3.6, 3.6, 3.5, 3.2], "600 K": [3.3, 3.3, 3.2, 3.1], "900 K": [3.1, 3.1, 3.1, 3.0]}, "highest_power_factor_over_relaxation_time_1e10_W_per_m_K2_s": {"300 K": 13, "600 K": 28, "900 K": 40}, "doping_at_that_power_factor_per_cm3": {"300 K": 3e+20, "600 K": 9e+20, "900 K": 1e+21}, "seebeck_coefficient_at_that_power_factor_microvolt_per_K": {"300 K": 163, "600 K": 164, "900 K": 194}, "gap_of_these_bands_eV": 2.61}, "structure": {"cell": {"a": 11.313, "b": 3.913, "c": 11.049}, "sites": [["Bi", "4c", 0.0807, 0.25, 0.2168], ["Bi", "4c", 0.1386, 0.25, 0.552], ["Ti", "4c", 0.2101, 0.25, 0.8639], ["O", "4c", 0.0107, 0.25, 0.3976], ["O", "4c", 0.0609, 0.25, 0.8159], ["O", "4c", 0.2546, 0.25, 0.0293], ["O", "4c", 0.2525, 0.25, 0.3725], ["O", "4c", 0.3134, 0.25, 0.7308]], "relaxed_in": "r²SCAN", "starting_structure": "a calculated one from the Alexandria database"}, "ground_state": {"method": "r²SCAN", "program": "dft", "energy_above_hull_meV_per_atom": 37, "magnetic_order": "none"}, "notes_on_the_results": {"notes": ["The bands have a gap of 2.61 eV, against a gap of 2.91 eV without spin–orbit coupling.", "Within 0.3 eV of their top, the valence bands have maxima at the zone-boundary point k = (0, 0.5, 0.5) (one valley, shared by 2 bands), at the zone-boundary point k = (0.5, 0.5, 0) (one valley, shared by 2 bands, 0.09 eV lower), at Γ (one valley, 0.18 eV lower), at a point near k = (0, 0.46, 0.03) (2 valleys, 0.23 eV lower) and further off at other points. Here k is in the reciprocal axes of the conventional cell. Valleys with a barrier of under 15 meV between them count as one. Where two bands cross, the interpolation can make the crossing look like a valley.", "The sums count the calculated bands' states within 1.2 eV of the band edges, with BoltzTraP2's limit on the Fermi function's argument (fd._FD_XMAX) set to 60. For the second set, our script finds the mean squared velocity at each energy in bins of 0.005 meV, on up to eight randomly shifted k-meshes.", "BoltzTraP2 interpolated the bands from 245 k-points that symmetry leaves distinct, and misses further points near the edges by about 2 meV. The crystal's lattice planes lie up to 11.3 Å apart, so each k-point near a band edge was put on a line of 12 across the zone, at right angles to those planes. As a check, the sums were repeated with lines of half as many, and with a Fourier series that is smoother from one line to the next, each time with other random shifts. That changes the given tables of Seebeck coefficients and conductivities by 5% or less, with a coefficient's size taken as at least 86 μV/K and at most 500.", "The values without an axis are for grains of all orientations side by side. It can conduct under 5% as well along c as it does at best, so the coefficient there is of little use.", "The highest power factor is sought among the dopings of 10¹⁷ to 10²¹ per cm³ that give the coefficient the carriers' own sign, and leave the Fermi level within 0.5 eV of the gap. At 900 K it is still rising at one of those limits.", "The remaining notes are on the crystal's structure and ground state.", "Another structure of this formula, one from the Materials Project in space group Cmc2_1, lies 23 meV per atom below the crystal.", "The ground state's band edges weren't searched for again with spin–orbit coupling, so its gap with that may be too wide.", "Without spin–orbit coupling, a wide gap in r²SCAN of an oxide of Bi is typically within about 10% of the measured edge of absorption."]}, "run_times": {"this_property": ["r²SCAN+SOC single point with band energies, 2 runs (32 atoms, 20 k-points): 28 s (bands at 24 k-points) and 87 s (bands at 116 k-points) on 16 vCPUs (AMD EPYC).", "r²SCAN+SOC single point with band energies, 2 runs (32 atoms, 20 k-points): 3.3 min (bands at 76 k-points) and 12 min (bands at 75 k-points) on 16 vCPUs (Intel Xeon).", "BoltzTraP2, band interpolation and Boltzmann transport, 3 runs (32 atoms, 20 bands): from 14 s (126 irreducible k-points) to 15 s (245 irreducible k-points) on 4 vCPUs (AMD EPYC), summing to 43 s.", "BoltzTraP2, band interpolation and search for valleys (32 atoms, 20 bands, 100 irreducible k-points): 2 s on 4 vCPUs (AMD EPYC).", "Together these used 4.7 vCPU-hours."]}}